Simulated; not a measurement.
{"material": "amorphous SiO₂/largely crystalline HfO₂ with an oxide layer of 75% Ge and 25% Ti", "family": "dipole layers between amorphous silica and largely crystalline hafnia", "design": {"dopant": "Ge", "codopant": "Ti", "share": 25}, "added_cations_1e14_per_cm2": {"Ge": 5.44, "Ti": 1.81}, "method": "Learned potentials made this structure. NEP89 quenched the two films, and PET-MAD relaxed them, and then, with every mass set to 25 u, melted the middle of the stack at 5000 K, held it at 3200 K for 4.5 ps, cooled it to 1400 K in 9 ps and then to 100 K, and relaxed it. r²SCAN at 500 eV (PAW, Γ point, dipole correction) then relaxed it for up to 12 steps, towards 0.12 eV/Å. Atoms tagged 0 stayed where the potentials put them, and those tagged 2 moved as one body. The undoped stacks' and crystalline oxides' values were calculated beforehand in the DFT code, with the same PAW files. A threshold shift is the vacuum step of a blank, which is the same stack with a layer of HfO₂, less this stack's.", "check_against_measurements": "This method missed its check: for six elements, differences between mean shifts were 0.32 V off, where 0.25 was allowed and predicting no change gives 0.44. That supports a large change's direction, and not its size. The other quantities are unchecked. No measured shift was compared for Ge. Measured with Ti alone, in other stacks: about +0.25 V for 1 nm of its oxide (Maeng et al., Applied Physics Letters 96, 082905, 2010).", "limits": "There is no silicon channel, gate metal or fixed charge, and the layer was put at the interface by hand. The potentials have no explicit long-range electrostatics. PET-MAD's energies favour large dipoles more than r²SCAN's do, so it probably exaggerates differences between layers. The slab's free faces can set its gap. The melt's height is fixed by an assumed volume for each oxide, which the added thickness mostly repeats.", "note": "This is one small glass. Its step scatters from glass to glass by 0.6 to 1.2 V, depending on the layer, so only the mean of many is a prediction. A state's shares are as the DFT code divides it among the atoms, and another division would give other shares.", "zero_of_the_shifts": "The blank only adds HfO₂ to HfO₂, which should shift nothing, yet its vacuum step lies 0.26 ± 0.05 V from that of the stack with no layer, for an unknown cause. So the zero of these shifts is unsure by about that much, and those from the blank were mostly more negative than the measured ones. This layer's mean shift is negative from the blank and positive from the stack with no layer, so the calculation doesn't show which way it moves a threshold.", "threshold_shift_of_all_cells_V": {"mean": -0.03, "standard_error": 0.064, "cells": 124, "mean_from_the_stack_with_no_layer": 0.237}, "r2SCAN": {"vacuum_step_hafnia_less_silica_eV": -1.724, "slab_gap_eV": 3.902, "highest_filled_state_shares": {"O": 0.95, "Si": 0.02, "Hf": 0.01, "Ge": 0.01, "Ti": 0.0}, "lowest_empty_state_shares": {"O": 0.32, "Si": 0.0, "Hf": 0.09, "Ge": 0.1, "Ti": 0.49}, "threshold_shift_V": 0.669, "largest_force_left_eV_per_angstrom": 0.073, "dopants": {"Ge": {"effective_coordination_number": 4.17, "oxygen_bond_angstrom": 1.781, "share_of_its_oxygens_on_Si": 0.29, "share_of_its_oxygens_on_Hf": 0.54}, "Ti": {"effective_coordination_number": 3.96, "oxygen_bond_angstrom": 1.836, "share_of_its_oxygens_on_Si": 0.25, "share_of_its_oxygens_on_Hf": 0.38}}, "Si_O_Si_bridges": 43, "oxygens_on_one_Si": 10, "O_O_bonds": 0}, "structure_from_the_learned_potentials": {"cell_angstrom": [10.5, 10.5, 29.0], "elements": "O Si O O O Si Si Si Si O O Si O O Si O O Si O O O Si O O O O O Si Si Si O O O O O Si O Si O Si O O O Si Si O O O Si Si O O Si O Si O O O O O O Si O O Si O O O O O O Si Hf O O Hf O Hf O Hf O O Hf O Hf O O O O O Hf Hf Hf O O Hf O O O Hf O Hf O Hf O O O O Hf Hf Hf Hf O Hf O O O Hf O O O O O Hf O Hf O O O O Hf O O O O Hf O O O O O Hf O O Ge O Ge Ti O Ge Ge O O Ti O O O O O Ge O O O Ge O O O O", "tags": "000101101000011110101101111000110100010111000001100111101000011001010111222211211122221111112221221122221111221112222112212122111112211121222211111111111111111111111111", "positions_angstrom": [[9.705, 2.914, 5.255], [5.353, 4.503, 6.666], [2.316, 9.972, 5.78], [5.512, 3.97, 10.605], [0.91, 6.389, 7.596], [0.105, 6.589, 10.929], [6.531, 9.654, 11.048], [0.956, 6.766, 5.996], [8.759, 9.16, 14.494], [6.154, 0.969, 7.861], [7.594, 1.298, 5.693], [10.492, 2.656, 8.405], [0.578, 3.699, 7.31], [7.627, 8.781, 10.157], [4.269, 2.87, 10.791], [8.436, 10.393, 15.51], [1.259, 7.155, 9.925], [9.18, 1.547, 6.032], [5.363, 9.988, 9.966], [6.654, 5.392, 6.287], [10.498, 3.419, 9.855], [2.644, 9.536, 11.702], [1.204, 1.643, 8.783], [2.336, 10.035, 10.164], [6.948, 3.163, 13.163], [4.775, 2.16, 12.132], [2.794, 6.442, 19.599], [7.882, 5.614, 7.292], [3.874, 9.891, 6.316], [2.011, 6.292, 8.781], [10.49, 7.516, 12.232], [6.532, 6.303, 9.996], [5.508, 2.968, 6.149], [0.729, 5.156, 11.46], [10.183, 0.298, 5.682], [0.75, 9.684, 6.245], [4.953, 0.424, 5.614], [7.812, 7.262, 9.595], [9.308, 1.839, 7.63], [1.408, 4.045, 10.473], [10.327, 0.106, 10.503], [2.682, 3.238, 11.106], [0.666, 5.363, 5.173], [6.073, 1.426, 6.296], [3.725, 6.947, 6.479], [9.153, 5.271, 6.447], [5.13, 4.514, 8.287], [2.23, 4.8, 9.29], [6.233, 1.764, 12.708], [10.303, 4.247, 5.989], [4.221, 5.457, 6.021], [5.96, 0.853, 14.016], [1.033, 0.076, 9.299], [4.775, 8.197, 14.422], [6.25, 4.801, 9.418], [3.804, 10.355, 7.881], [10.413, 1.503, 12.935], [2.442, 7.147, 5.543], [4.506, 8.368, 6.242], [0.769, 9.697, 7.878], [0.193, 8.203, 5.779], [6.129, 7.703, 13.57], [3.986, 1.135, 18.209], [7.91, 7.113, 7.942], [4.909, 0.551, 8.83], [1.104, 6.242, 14.271], [7.689, 4.542, 8.513], [4.293, 1.878, 9.515], [3.37, 6.848, 8.075], [2.75, 7.909, 11.969], [9.161, 6.592, 10.217], [10.323, 0.055, 12.175], [0.903, 6.549, 23.388], [0.895, 2.547, 21.82], [0.903, 5.072, 22.004], [4.401, 1.295, 23.401], [9.659, 8.754, 20.095], [9.737, 10.275, 18.552], [2.653, 5.399, 23.82], [7.976, 2.531, 19.628], [10.052, 5.598, 16.429], [0.705, 3.731, 18.123], [6.151, 3.959, 22.294], [6.153, 0.147, 23.827], [0.9, 1.292, 23.4], [7.899, 10.326, 22.006], [5.994, 6.535, 19.404], [2.233, 6.153, 16.846], [2.652, 8.94, 20.17], [8.213, 6.442, 18.257], [2.455, 0.353, 16.927], [4.595, 2.665, 19.564], [7.902, 6.548, 23.391], [4.398, 7.796, 21.813], [0.901, 10.327, 21.999], [2.377, 4.948, 18.319], [2.65, 2.589, 23.775], [7.896, 2.549, 21.815], [3.81, 10.226, 12.558], [5.896, 0.052, 18.001], [6.154, 7.838, 23.768], [7.901, 1.297, 23.399], [4.402, 10.324, 22.012], [2.651, 3.957, 22.299], [0.303, 6.001, 19.059], [9.159, 9.75, 12.993], [9.632, 3.686, 20.215], [8.804, 5.075, 13.828], [6.151, 9.21, 22.296], [9.65, 9.213, 22.285], [1.056, 7.765, 19.679], [0.703, 2.435, 19.694], [2.008, 8.533, 14.563], [4.402, 6.543, 23.395], [2.645, 7.841, 23.766], [9.644, 2.593, 23.777], [7.897, 7.798, 21.806], [1.095, 7.653, 16.099], [9.013, 2.542, 15.215], [9.652, 5.404, 23.818], [4.401, 5.072, 22.005], [9.896, 8.296, 15.21], [9.652, 7.844, 23.756], [4.401, 7.737, 19.77], [4.398, 2.545, 21.815], [2.65, 9.21, 22.291], [4.824, 8.795, 18.163], [8.131, 4.003, 18.134], [7.446, 8.228, 14.345], [1.133, 0.81, 18.53], [7.656, 7.87, 19.614], [9.653, 0.149, 23.816], [6.152, 5.397, 23.819], [6.254, 1.331, 19.545], [6.449, 1.586, 16.766], [6.289, 5.275, 17.658], [2.647, 0.147, 23.819], [8.816, 1.445, 17.814], [7.901, 5.076, 22.003], [0.904, 7.798, 21.802], [6.148, 2.59, 23.77], [9.65, 3.961, 22.299], [7.778, 9.468, 18.327], [5.32, 9.843, 16.087], [1.466, 7.662, 13.18], [6.067, 8.587, 12.191], [7.101, 4.696, 14.088], [4.482, 10.361, 14.306], [6.242, 3.746, 20.132], [9.55, 5.148, 18.09], [4.576, 8.245, 16.367], [6.947, 0.656, 11.654], [0.878, 3.476, 14.63], [10.358, 4.975, 14.725], [1.241, 9.844, 12.503], [0.757, 0.816, 15.85], [3.338, 0.867, 15.226], [6.079, 9.003, 20.262], [9.564, 1.095, 20.081], [0.111, 1.908, 14.652], [5.242, 6.678, 16.715], [6.727, 4.602, 15.794], [2.845, 8.848, 16.736], [8.057, 1.463, 16.188], [4.422, 4.222, 18.184], [2.62, 3.368, 20.024], [0.523, 8.688, 17.902], [6.197, 6.081, 13.391]]}, "structure_after_r2SCAN": {"cell_angstrom": [10.5, 10.5, 29.0], "elements": "O Si O O O Si Si Si Si O O Si O O Si O O Si O O O Si O O O O O Si Si Si O O O O O Si O Si O Si O O O Si Si O O O Si Si O O Si O Si O O O O O O Si O O Si O O O O O O Si Hf O O Hf O Hf O Hf O O Hf O Hf O O O O O Hf Hf Hf O O Hf O O O Hf O Hf O Hf O O O O Hf Hf Hf Hf O Hf O O O Hf O O O O O Hf O Hf O O O O Hf O O O O Hf O O O O O Hf O O Ge O Ge Ti O Ge Ge O O Ti O O O O O Ge O O O Ge O O O O", "tags": "000101101000011110101101111000110100010111000001100111101000011001010111222211211122221111112221221122221111221112222112212122111112211121222211111111111111111111111111", "positions_angstrom": [[9.705, 2.914, 5.255], [5.353, 4.503, 6.666], [2.316, 9.972, 5.78], [5.51, 3.993, 10.605], [0.91, 6.389, 7.596], [0.108, 6.554, 10.925], [6.631, 9.658, 10.926], [0.956, 6.766, 5.996], [8.996, 9.004, 14.376], [6.154, 0.969, 7.861], [7.594, 1.298, 5.693], [10.492, 2.656, 8.405], [0.578, 3.699, 7.31], [7.712, 8.797, 10.038], [4.306, 2.867, 10.808], [8.739, 10.193, 15.465], [1.238, 7.142, 9.913], [9.18, 1.547, 6.032], [5.391, 9.947, 9.917], [6.654, 5.392, 6.287], [10.506, 3.413, 9.854], [2.811, 9.522, 11.569], [1.204, 1.643, 8.783], [2.432, 10.072, 10.074], [7.187, 3.12, 12.895], [4.887, 2.141, 12.118], [3.089, 6.229, 19.314], [7.882, 5.614, 7.292], [3.874, 9.891, 6.316], [2.011, 6.292, 8.781], [10.598, 7.498, 12.215], [6.536, 6.319, 9.98], [5.508, 2.968, 6.149], [0.745, 5.125, 11.459], [10.183, 0.298, 5.682], [0.75, 9.684, 6.245], [4.953, 0.424, 5.614], [7.836, 7.249, 9.577], [9.308, 1.839, 7.63], [1.431, 4.018, 10.468], [10.398, 0.012, 10.434], [2.715, 3.226, 11.117], [0.666, 5.363, 5.173], [6.073, 1.426, 6.296], [3.725, 6.947, 6.479], [9.153, 5.271, 6.447], [5.13, 4.514, 8.287], [2.231, 4.797, 9.289], [6.401, 1.742, 12.55], [10.303, 4.247, 5.989], [4.221, 5.457, 6.021], [6.241, 0.805, 13.86], [1.087, 0.067, 9.256], [4.987, 8.036, 14.233], [6.25, 4.813, 9.414], [3.804, 10.355, 7.881], [10.628, 1.447, 12.766], [2.442, 7.147, 5.543], [4.506, 8.368, 6.242], [0.769, 9.697, 7.878], [0.193, 8.203, 5.779], [6.364, 7.609, 13.402], [4.274, 0.924, 17.984], [7.91, 7.113, 7.942], [4.909, 0.551, 8.83], [1.474, 6.139, 14.013], [7.689, 4.542, 8.513], [4.314, 1.869, 9.538], [3.37, 6.848, 8.075], [2.925, 7.887, 11.761], [9.148, 6.558, 10.256], [10.478, -0.021, 12.081], [1.21, 6.326, 23.096], [1.202, 2.324, 21.528], [1.21, 4.85, 21.712], [4.708, 1.072, 23.108], [9.966, 8.554, 19.817], [10.028, 10.106, 18.29], [2.959, 5.176, 23.528], [8.274, 2.345, 19.34], [10.366, 5.472, 16.122], [1.035, 3.546, 17.816], [6.457, 3.736, 22.002], [6.46, -0.076, 23.534], [1.206, 1.069, 23.107], [8.206, 10.103, 21.713], [6.314, 6.322, 19.143], [2.54, 5.988, 16.582], [2.965, 8.726, 19.882], [8.512, 6.305, 17.925], [2.741, 0.178, 16.717], [4.894, 2.462, 19.283], [8.208, 6.325, 23.098], [4.704, 7.573, 21.52], [1.208, 10.104, 21.706], [2.702, 4.747, 18.01], [2.956, 2.366, 23.482], [8.203, 2.326, 21.522], [3.994, 10.179, 12.424], [6.207, -0.161, 17.803], [6.46, 7.615, 23.476], [8.207, 1.074, 23.106], [4.709, 10.1, 21.719], [2.958, 3.734, 22.006], [0.58, 5.815, 18.778], [9.315, 9.703, 12.91], [9.929, 3.489, 19.926], [9.08, 4.987, 13.547], [6.458, 8.987, 22.004], [9.957, 8.99, 21.992], [1.365, 7.56, 19.401], [1.002, 2.263, 19.403], [2.236, 8.476, 14.385], [4.708, 6.32, 23.103], [2.952, 7.618, 23.473], [9.95, 2.37, 23.484], [8.204, 7.575, 21.513], [1.382, 7.494, 15.879], [9.231, 2.382, 14.98], [9.959, 5.181, 23.526], [4.707, 4.849, 21.713], [10.149, 8.102, 15.012], [9.958, 7.621, 23.463], [4.707, 7.5, 19.487], [4.704, 2.322, 21.523], [2.956, 8.986, 21.998], [5.138, 8.593, 17.91], [8.44, 3.853, 17.852], [7.662, 8.099, 14.226], [1.428, 0.628, 18.284], [7.975, 7.676, 19.328], [9.959, -0.074, 23.524], [6.458, 5.174, 23.526], [6.547, 1.129, 19.325], [6.73, 1.445, 16.615], [6.573, 5.096, 17.392], [2.953, -0.076, 23.527], [9.129, 1.315, 17.587], [8.207, 4.853, 21.71], [1.21, 7.575, 21.509], [6.455, 2.367, 23.477], [9.956, 3.738, 22.007], [8.081, 9.296, 18.087], [5.627, 9.685, 15.865], [1.675, 7.628, 12.994], [6.257, 8.596, 12.104], [7.385, 4.62, 13.829], [4.776, 10.272, 14.136], [6.548, 3.551, 19.828], [9.841, 5.001, 17.766], [4.852, 8.079, 16.128], [7.068, 0.667, 11.454], [1.131, 3.38, 14.421], [10.669, 4.91, 14.396], [1.406, 9.771, 12.394], [1.05, 0.712, 15.629], [3.659, 0.768, 15.069], [6.381, 8.792, 19.971], [9.871, 0.895, 19.828], [0.365, 1.818, 14.477], [5.51, 6.501, 16.482], [7.033, 4.471, 15.523], [3.144, 8.681, 16.527], [8.315, 1.315, 15.986], [4.722, 4.021, 17.898], [2.921, 3.175, 19.742], [0.828, 8.526, 17.651], [6.474, 6.006, 13.151]]}, "run_times": ["melt and quench of 2 cells with the learned potential PET-MAD, 64 runs (168 atoms): 2,478 to 6,967 s each on 4 vCPUs (AMD EPYC, Intel Xeon).", "r²SCAN relaxation, 127 runs (168 atoms): 91 to 1,007 s each on 16 vCPUs (AMD EPYC, Intel Xeon).", "HSE06 single point, 4 runs (168 atoms): 656 to 1,028 s each on 16 vCPUs (AMD EPYC, Intel Xeon)."]}